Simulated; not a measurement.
{"formula": "SrHgGeS4", "space_group": "Ama2", "property": "Bader charges", "method": {"name": "r²SCAN+rVV10, with Bader's analysis of the density", "program": "our DFT code", "known_error": "In our tests on over 100 crystals, our DFT code's and VASP's mean charges of an element differed by 0.01 e in the median, and by about 0.3 e at most, in perchlorates, where our DFT code's match a calculation with all the electrons."}, "notes": ["Sites are numbered by element in the order of the structure's list, and are given only where an element's atoms differ by 0.05 e or more.", "A Bader charge is not an oxidation state: in a salt it's usually smaller, and in an alloy it also counts how the atoms share the space.", "Our own script averages the atoms' charges, and gives any maximum of the density on a bond between two like atoms of a non-metal or metalloid to those atoms.", "The values leave out spin–orbit coupling.", "The remaining notes are on the crystal's structure and ground state.", "The gap in r²SCAN+rVV10 is typically 20 to 30% too narrow, by our tests."], "structure": {"cell": {"a": 10.33, "b": 10.274, "c": 6.448}, "sites": [["Sr", "4a", 0, 0, 0], ["Hg", "4b", 0.25, 0.1718, 0.449], ["Ge", "4b", 0.25, 0.285, 0.9846], ["S", "4b", 0.25, 0.0962, 0.8065], ["S", "4b", 0.25, 0.4372, 0.7479], ["S", "8c", 0.0792, 0.2732, 0.1943]], "relaxed_in": "r²SCAN+rVV10", "starting_structure": "a calculated one, made by putting other elements into a structure from the Materials Project or the Crystallography Open Database and relaxing it with the learned potential PET-OMat"}, "values": {"mean_charges_e": {"Sr": 1.58, "Hg": 0.61, "Ge": 1.44, "S": -0.91}, "charges_of_unlike_sites_e": {"S1": -0.85, "S2": -0.96, "S3": -0.91}, "mean_basin_volumes_Å3": {"Sr": 19.2, "Hg": 23.5, "Ge": 12.4, "S": 28.8}}, "ground_state": {"method": "r²SCAN+rVV10", "program": "our DFT code", "energy_above_hull_meV_per_atom": 0, "magnetic_order": "none"}, "run_times": {"this_property": ["Our DFT code, r²SCAN+rVV10 single point with Bader charges (14 atoms, 108 k-points): 52 s on 4 vCPUs (Intel Xeon)."]}}